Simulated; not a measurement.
{"formula": "Ni3Ga2Al", "space_group": "P-3m1", "property": "plasma frequency and Fermi velocity", "method": {"name": "r²SCAN", "program": "The DFT code and BoltzTraP2 26.3.1", "known_error": "In our tests on 28 metals, its plasma frequencies missed the measured ones by 13% in the median and were mostly too high, most of all in the magnets Fe and FeSn, at 1.7 and 2.6 times the measured."}, "notes": ["BoltzTraP2 interpolated the bands from 884 irreducible k-points. The sums over the Fermi surface are at 300 K, without spin–orbit coupling. The plasma frequency is Drude's, unscreened. All electrons are taken to have one mean free path λ, which isn't calculated. Correlations that make electrons heavier are left out."], "structure": {"cell": {"a": 4.061, "c": 4.976}, "sites": [["Ni", "1a", 0, 0, 0], ["Ni", "2d", "1/3", "2/3", 0.3293], ["Ga", "2d", "1/3", "2/3", 0.8275], ["Al", "1b", 0, 0, 0.5]], "relaxed_in": "r²SCAN", "starting_structure": "a calculated one from the Alexandria database"}, "values": {"plasma_frequency_eV": 7.1, "rms_fermi_velocity_1e5_m_per_s": 7.6, "resistivity_times_mean_free_path_1e-16_ohm_m2": 7.55, "lowest_plasma_frequency_eV": 7.09, "highest_plasma_frequency_eV": 7.12, "resistivity_times_mean_free_path_along_best_axis_1e-16_ohm_m2": 7.51, "resistivity_times_mean_free_path_along_worst_axis_1e-16_ohm_m2": 7.63}, "ground_state": {"method": "r²SCAN", "program": "dft", "energy_above_hull_meV_per_atom": 24, "magnetic_order": "none"}, "notes_on_the_results": {"notes": ["The plasma frequency is 7.09 eV in the ab plane and 7.12 along c, with a root mean square of 7.10. On their own k-mesh, these sums have 0.40 states per eV and atom at the Fermi level.", "The resistivity times λ is 7.51 × 10⁻¹⁶ Ω m² in the ab plane and 7.63 along c, with a harmonic mean of 7.55."]}, "run_times": {"this_property": ["r²SCAN single point with band energies, 4 runs (6 atoms, 800 k-points): from 11 s (bands at 131 k-points) to 22 s (bands at 320 k-points) on 4 vCPUs (AMD EPYC), summing to 63 s.", "r²SCAN single point with band energies (6 atoms, 800 k-points, bands at 884 k-points): 7 s on 16 vCPUs (AMD EPYC).", "BoltzTraP2, band interpolation and Boltzmann transport, 3 runs (6 atoms, 4 bands): from 8 s (131 irreducible k-points) to 13 s (884 irreducible k-points) on 4 vCPUs (AMD EPYC), summing to 31 s.", "Together these used 8.1 vCPU-minutes."]}}